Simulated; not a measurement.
{"material": "amorphous Ta₀.₇Pr₀.₃O₂.₂ on GaN", "family": "amorphous insulators on GaN and silicon carbide", "design": {"channel": "GaN", "host": "Ta", "guest": "Pr", "share": 0.3, "nitrogen": 0}, "what": "one periodic stack of amorphous Ta₀.₇Pr₀.₃O₂.₂ and GaN(0001), with two interfaces", "formula": "Ga120Pr9Ta21H18N120O75", "method": "Quenched from the melt with the learned potential PET-MAD, and partly relaxed in r²SCAN (our DFT code) with the channel's inner planes held. The barriers use this stack's line-up, HSE06 edges for the channel, and dielectric-dependent PBE0 edges for the vibrating glass. The channel is two mirrored halves, whose backs are capped with hydrogen and face each other across a gap.", "check_against_measurements": {"summary": "Barriers for holes were compared with 18 photoemission values from three groups, mostly of simple oxides on GaN. A change of insulator within one group's values was 0.63 eV off, against 1.03 eV for predicting no change, but among the metal oxides alone it was hardly better than predicting no change. Barriers for electrons failed the same check (1.6 eV off, no better than no change), and oxynitrides, the interface's own dipole and the other properties are unchecked.", "properties": {"barrier for holes": {"bar": "missed, with an error in a change of 0.63 eV, where 0.5 was allowed and predicting no change gives 1.03", "least_change_taken_as_resolved": "0.65 eV"}}, "failed": {"barrier for electrons": "an error in a change of 1.63 eV, against a bar of 0.50 and 1.60 for predicting no change"}}, "known_limit": "Against 12 measured cases on GaN and SiC, ten of this method's conduction edges were within about 0.8 eV, as often high as low. MgO's was about 3 eV too low, and that of an oxide of Al and Ti 1.5 eV too high. So a change in the barrier for electrons between insulators was no better than predicting none. Where our DFT code holds a lanthanide's 4f shell in the core, it uses pslibrary's PAW files with an added f projector. That projector was set by agreement with VASP, so a repeat in VASP isn't wholly independent.", "caveats": ["The learned potential treated Pr as La. DFT has Pr with its 4f shell in the core, so the edges leave out any 4f levels.", "By our own rule, a cell is partly crystallised if its cations' strongest Bragg peak is over half a perfect crystal's. Glassy ones have 0.15 to 0.4 of it, and some lie between.", "The hybrid's gaps of these glasses can miss those of real films by about 2 eV either way. Silica's is 9.9 eV against a measured 8.9 (Afanas'ev and Stesmans, 2000), and MgO's barriers on GaN are 2.3 eV for holes and 0.1 for electrons, against a measured 1.2 and 2.8 (Supardan and colleagues, 2019)."], "against_photoemission": "This very pair wasn't compared. In the check's Ta₂O₅ on GaN, the insulator's conduction edge over the channel's valence edge is 0.78 eV above one group's measured value, and the barrier for holes is 0.44 eV above one group's measured value. This design may miss by another amount.", "quench_ps": 13.8, "partly_crystallised": false, "strongest_bragg_peak_of_the_cations": 0.379, "barriers_ev": {"electrons": 0.903, "holes": 1.591}, "r2scan_gap_at_one_k_point_ev": 2.43, "largest_force_left_ev_angstrom": 0.053, "structure_from_learned_potential": {"lattice_angstrom": [[9.567, 5.524, 0.0], [-9.567, 5.524, 0.0], [0.0, 0.0, 44.932]], "sites_fractional": [["Ga", 0.9976, 0.4967, 0.6255], ["Ga", 0.1672, 0.8316, 0.6246], ["Ga", 0.0022, 0.0005, 0.6218], ["Ga", 0.1659, 0.3351, 0.6238], ["Ga", 0.3354, 0.6674, 0.6253], ["Ga", 0.3352, 0.1682, 0.6244], ["Ga", 0.4991, 0.5, 0.6234], ["Ga", 0.6677, 0.8305, 0.6212], ["Ga", 0.505, 0.001, 0.6236], ["Ga", 0.6671, 0.3301, 0.6245], ["Ga", 0.8337, 0.6639, 0.6254], ["Ga", 0.8365, 0.1629, 0.6237], ["N", 0.1668, 0.6643, 0.611], ["N", 0.3347, 0.9998, 0.6117], ["N", 0.1699, 0.1699, 0.6097], ["N", 0.3315, 0.5008, 0.6101], ["N", 0.4994, 0.8319, 0.6093], ["N", 0.5005, 0.3313, 0.6099], ["N", 0.6693, 0.6637, 0.6095], ["N", 0.8348, 0.9967, 0.6086], ["N", 0.6697, 0.1657, 0.6096], ["N", 0.8329, 0.4982, 0.6105], ["N", 0.0009, 0.8314, 0.6102], ["N", 0.0008, 0.3344, 0.61], ["Ga", 0.1666, 0.6658, 0.5673], ["Ga", 0.3335, 0.0, 0.5671], ["Ga", 0.1676, 0.1678, 0.5663], ["Ga", 0.3329, 0.5004, 0.5667], ["Ga", 0.4992, 0.8328, 0.5663], ["Ga", 0.5003, 0.333, 0.5667], ["Ga", 0.6675, 0.6658, 0.5664], ["Ga", 0.8335, 0.0, 0.5658], ["Ga", 0.6673, 0.1669, 0.5666], ["Ga", 0.8334, 0.4998, 0.5671], ["Ga", 0.9998, 0.8323, 0.5667], ["Ga", 0.0002, 0.334, 0.5667], ["N", 0.0, 0.5, 0.5524], ["N", 0.1667, 0.8333, 0.5524], ["N", 0.0, 0.0, 0.5524], ["N", 0.1667, 0.3333, 0.5524], ["N", 0.3333, 0.6667, 0.5524], ["N", 0.3333, 0.1667, 0.5524], ["N", 0.5, 0.5, 0.5524], ["N", 0.6667, 0.8333, 0.5524], ["N", 0.5, 0.0, 0.5524], ["N", 0.6667, 0.3333, 0.5524], ["N", 0.8333, 0.6667, 0.5524], ["N", 0.8333, 0.1667, 0.5524], ["Ga", 0.0, 0.5, 0.5088], ["Ga", 0.1667, 0.8333, 0.5088], ["Ga", 0.0, 0.0, 0.5088], ["Ga", 0.1667, 0.3333, 0.5088], ["Ga", 0.3333, 0.6667, 0.5088], ["Ga", 0.3333, 0.1667, 0.5088], ["Ga", 0.5, 0.5, 0.5088], ["Ga", 0.6667, 0.8333, 0.5088], ["Ga", 0.5, 0.0, 0.5088], ["Ga", 0.6667, 0.3333, 0.5088], ["Ga", 0.8333, 0.6667, 0.5088], ["Ga", 0.8333, 0.1667, 0.5088], ["N", 0.1667, 0.6667, 0.4946], ["N", 0.3333, 1.0, 0.4946], ["N", 0.1667, 0.1667, 0.4946], ["N", 0.3333, 0.5, 0.4946], ["N", 0.5, 0.8333, 0.4946], ["N", 0.5, 0.3333, 0.4946], ["N", 0.6667, 0.6667, 0.4946], ["N", 0.8333, 1.0, 0.4946], ["N", 0.6667, 0.1667, 0.4946], ["N", 0.8333, 0.5, 0.4946], ["N", 0.0, 0.8333, 0.4946], ["N", 1.0, 0.3333, 0.4946], ["Ga", 0.1667, 0.6667, 0.451], ["Ga", 0.3333, 1.0, 0.451], ["Ga", 0.1667, 0.1667, 0.451], ["Ga", 0.3333, 0.5, 0.451], ["Ga", 0.5, 0.8333, 0.451], ["Ga", 0.5, 0.3333, 0.451], ["Ga", 0.6667, 0.6667, 0.451], ["Ga", 0.8333, 1.0, 0.451], ["Ga", 0.6667, 0.1667, 0.451], ["Ga", 0.8333, 0.5, 0.451], ["Ga", 0.0, 0.8333, 0.451], ["Ga", 1.0, 0.3333, 0.451], ["N", 0.0, 0.5, 0.4368], ["N", 0.1667, 0.8333, 0.4368], ["N", 0.0, 0.0, 0.4368], ["N", 0.1667, 0.3333, 0.4368], ["N", 0.3333, 0.6667, 0.4368], ["N", 0.3333, 0.1667, 0.4368], ["N", 0.5, 0.5, 0.4368], ["N", 0.6667, 0.8333, 0.4368], ["N", 0.5, 0.0, 0.4368], ["N", 0.6667, 0.3333, 0.4368], ["N", 0.8333, 0.6667, 0.4368], ["N", 0.8333, 0.1667, 0.4368], ["Ga", 0.0, 0.5, 0.3932], ["Ga", 0.1667, 0.8333, 0.3932], ["Ga", 0.0, 0.0, 0.3932], ["Ga", 0.1667, 0.3333, 0.3932], ["Ga", 0.3333, 0.6667, 0.3932], ["Ga", 0.3333, 0.1667, 0.3932], ["Ga", 0.5, 0.5, 0.3932], ["Ga", 0.6667, 0.8333, 0.3932], ["Ga", 0.5, 0.0, 0.3932], ["Ga", 0.6667, 0.3333, 0.3932], ["Ga", 0.8333, 0.6667, 0.3932], ["Ga", 0.8333, 0.1667, 0.3932], ["N", 0.1667, 0.6667, 0.379], ["N", 0.3333, 1.0, 0.379], ["N", 0.1667, 0.1667, 0.379], ["N", 0.3333, 0.5, 0.379], ["N", 0.5, 0.8333, 0.379], ["N", 0.5, 0.3333, 0.379], ["N", 0.6667, 0.6667, 0.379], ["N", 0.8333, 1.0, 0.379], ["N", 0.6667, 0.1667, 0.379], ["N", 0.8333, 0.5, 0.379], ["N", 0.0, 0.8333, 0.379], ["N", 1.0, 0.3333, 0.379], ["H", 0.3333, 1.0, 0.3563], ["H", 0.1667, 0.1667, 0.3563], ["H", 0.3333, 0.5, 0.3563], ["H", 0.5, 0.8333, 0.3563], ["H", 0.6667, 0.6667, 0.3563], ["H", 0.6667, 0.1667, 0.3563], ["H", 0.8333, 0.5, 0.3563], ["H", 0.0, 0.8333, 0.3563], ["H", 1.0, 0.3333, 0.3563], ["Ga", 0.9948, 0.502, 0.0031], ["Ga", 0.1609, 0.8348, 0.9995], ["Ga", 0.9997, 0.0085, 0.9989], ["Ga", 0.1658, 0.34, 0.0009], ["Ga", 0.3332, 0.6756, 0.9988], ["Ga", 0.3336, 0.1715, 0.9995], ["Ga", 0.4986, 0.5038, 0.9998], ["Ga", 0.659, 0.8342, 0.9974], ["Ga", 0.5014, 0.0086, 0.0003], ["Ga", 0.6637, 0.3377, 0.0025], ["Ga", 0.8274, 0.6744, 0.0035], ["Ga", 0.8291, 0.1714, 0.0001], ["N", 0.1641, 0.6704, 0.014], ["N", 0.3294, 0.9996, 0.0135], ["N", 0.1659, 0.172, 0.0142], ["N", 0.3325, 0.5077, 0.0133], ["N", 0.4999, 0.8401, 0.0142], ["N", 0.4968, 0.3377, 0.0149], ["N", 0.6614, 0.6729, 0.0153], ["N", 0.8287, 0.0013, 0.0124], ["N", 0.6664, 0.1714, 0.0157], ["N", 0.8295, 0.507, 0.0158], ["N", 0.9988, 0.8419, 0.0143], ["N", 0.996, 0.3361, 0.0151], ["Ga", 0.1675, 0.6679, 0.0577], ["Ga", 0.3331, 0.9998, 0.0573], ["Ga", 0.1666, 0.1669, 0.0575], ["Ga", 0.3336, 0.5014, 0.0572], ["Ga", 0.5007, 0.8342, 0.0573], ["Ga", 0.4992, 0.3338, 0.0579], ["Ga", 0.6653, 0.6678, 0.0581], ["Ga", 0.8322, 0.9993, 0.0567], ["Ga", 0.6668, 0.1667, 0.0584], ["Ga", 0.8325, 0.5005, 0.0587], ["Ga", 0.0008, 0.8353, 0.0579], ["Ga", 0.9993, 0.333, 0.0582], ["N", 0.0, 0.5, 0.072], ["N", 0.1667, 0.8333, 0.072], ["N", 0.0, 0.0, 0.072], ["N", 0.1667, 0.3333, 0.072], ["N", 0.3333, 0.6667, 0.072], ["N", 0.3333, 0.1667, 0.072], ["N", 0.5, 0.5, 0.072], ["N", 0.6667, 0.8333, 0.072], ["N", 0.5, 0.0, 0.072], ["N", 0.6667, 0.3333, 0.072], ["N", 0.8333, 0.6667, 0.072], ["N", 0.8333, 0.1667, 0.072], ["Ga", 0.0, 0.5, 0.1156], ["Ga", 0.1667, 0.8333, 0.1156], ["Ga", 0.0, 0.0, 0.1156], ["Ga", 0.1667, 0.3333, 0.1156], ["Ga", 0.3333, 0.6667, 0.1156], ["Ga", 0.3333, 0.1667, 0.1156], ["Ga", 0.5, 0.5, 0.1156], ["Ga", 0.6667, 0.8333, 0.1156], ["Ga", 0.5, 0.0, 0.1156], ["Ga", 0.6667, 0.3333, 0.1156], ["Ga", 0.8333, 0.6667, 0.1156], ["Ga", 0.8333, 0.1667, 0.1156], ["N", 0.1667, 0.6667, 0.1299], ["N", 0.3333, 1.0, 0.1299], ["N", 0.1667, 0.1667, 0.1299], ["N", 0.3333, 0.5, 0.1299], ["N", 0.5, 0.8333, 0.1299], ["N", 0.5, 0.3333, 0.1299], ["N", 0.6667, 0.6667, 0.1299], ["N", 0.8333, 1.0, 0.1299], ["N", 0.6667, 0.1667, 0.1299], ["N", 0.8333, 0.5, 0.1299], ["N", 0.0, 0.8333, 0.1299], ["N", 1.0, 0.3333, 0.1299], ["Ga", 0.1667, 0.6667, 0.1734], ["Ga", 0.3333, 1.0, 0.1734], ["Ga", 0.1667, 0.1667, 0.1734], ["Ga", 0.3333, 0.5, 0.1734], ["Ga", 0.5, 0.8333, 0.1734], ["Ga", 0.5, 0.3333, 0.1734], ["Ga", 0.6667, 0.6667, 0.1734], ["Ga", 0.8333, 1.0, 0.1734], ["Ga", 0.6667, 0.1667, 0.1734], ["Ga", 0.8333, 0.5, 0.1734], ["Ga", 0.0, 0.8333, 0.1734], ["Ga", 1.0, 0.3333, 0.1734], ["N", 0.0, 0.5, 0.1877], ["N", 0.1667, 0.8333, 0.1877], ["N", 0.0, 0.0, 0.1877], ["N", 0.1667, 0.3333, 0.1877], ["N", 0.3333, 0.6667, 0.1877], ["N", 0.3333, 0.1667, 0.1877], ["N", 0.5, 0.5, 0.1877], ["N", 0.6667, 0.8333, 0.1877], ["N", 0.5, 0.0, 0.1877], ["N", 0.6667, 0.3333, 0.1877], ["N", 0.8333, 0.6667, 0.1877], ["N", 0.8333, 0.1667, 0.1877], ["Ga", 0.0, 0.5, 0.2312], ["Ga", 0.1667, 0.8333, 0.2312], ["Ga", 0.0, 0.0, 0.2312], ["Ga", 0.1667, 0.3333, 0.2312], ["Ga", 0.3333, 0.6667, 0.2312], ["Ga", 0.3333, 0.1667, 0.2312], ["Ga", 0.5, 0.5, 0.2312], ["Ga", 0.6667, 0.8333, 0.2312], ["Ga", 0.5, 0.0, 0.2312], ["Ga", 0.6667, 0.3333, 0.2312], ["Ga", 0.8333, 0.6667, 0.2312], ["Ga", 0.8333, 0.1667, 0.2312], ["N", 0.1667, 0.6667, 0.2455], ["N", 0.3333, 1.0, 0.2455], ["N", 0.1667, 0.1667, 0.2455], ["N", 0.3333, 0.5, 0.2455], ["N", 0.5, 0.8333, 0.2455], ["N", 0.5, 0.3333, 0.2455], ["N", 0.6667, 0.6667, 0.2455], ["N", 0.8333, 1.0, 0.2455], ["N", 0.6667, 0.1667, 0.2455], ["N", 0.8333, 0.5, 0.2455], ["N", 0.0, 0.8333, 0.2455], ["N", 1.0, 0.3333, 0.2455], ["H", 0.3333, 1.0, 0.2682], ["H", 0.1667, 0.1667, 0.2682], ["H", 0.3333, 0.5, 0.2682], ["H", 0.5, 0.8333, 0.2682], ["H", 0.6667, 0.6667, 0.2682], ["H", 0.6667, 0.1667, 0.2682], ["H", 0.8333, 0.5, 0.2682], ["H", 0.0, 0.8333, 0.2682], ["H", 1.0, 0.3333, 0.2682], ["O", 0.8341, 0.8619, 0.8281], ["Ta", 0.4515, 0.774, 0.7962], ["Ta", 0.666, 0.6665, 0.9339], ["O", 0.7805, 0.5708, 0.9152], ["Pr", 0.5347, 0.3852, 0.6943], ["Pr", 0.2045, 0.1426, 0.7611], ["O", 0.0095, 0.0452, 0.9568], ["Pr", 0.0664, 0.7258, 0.7636], ["O", 0.1054, 0.8132, 0.9577], ["O", 0.9639, 0.3227, 0.8536], ["O", 0.6334, 0.0412, 0.9099], ["Ta", 0.1692, 0.1777, 0.6854], ["O", 0.1671, 0.2042, 0.9065], ["O", 0.711, 0.5877, 0.8486], ["O", 0.0671, 0.3199, 0.7911], ["O", 0.3223, 0.1746, 0.6671], ["O", 0.7475, 0.7755, 0.7454], ["O", 0.6066, 0.7295, 0.791], ["O", 0.5062, 0.8459, 0.8336], ["O", 0.4857, 0.4935, 0.663], ["Ta", 0.9834, 0.4586, 0.8864], ["O", 0.8258, 0.6976, 0.9615], ["O", 0.2094, 0.3687, 0.8448], ["O", 0.3946, 0.8414, 0.718], ["O", 0.5366, 0.1572, 0.7365], ["O", 0.2893, 0.3075, 0.7168], ["O", 0.8538, 0.6694, 0.6671], ["O", 0.4766, 0.7796, 0.8965], ["O", 0.1378, 0.5834, 0.8584], ["Pr", 0.7173, 0.931, 0.8745], ["O", 0.3546, 0.6843, 0.667], ["O", 0.0637, 0.0645, 0.7188], ["Pr", 0.3095, 0.8216, 0.8663], ["O", 0.987, 0.5192, 0.8068], ["O", 0.6326, 0.8099, 0.9553], ["O", 0.1536, 0.8105, 0.6661], ["O", 0.6816, 0.9669, 0.7112], ["O", 0.1586, 0.9486, 0.8682], ["Ta", 0.0857, 0.2467, 0.8744], ["O", 0.6607, 0.8215, 0.6622], ["Ta", 0.4134, 0.1889, 0.8266], ["O", 0.141, 0.3422, 0.9607], ["O", 0.8442, 0.3464, 0.9142], ["O", 0.9901, 0.5015, 0.6672], ["O", 0.8277, 0.4602, 0.8628], ["O", 0.2215, 0.1154, 0.8196], ["O", 0.6743, 0.3222, 0.9627], ["O", 0.492, 0.3338, 0.8538], ["O", 0.5492, 0.539, 0.9009], ["O", 0.9741, 0.277, 0.7305], ["Ta", 0.1168, 0.4627, 0.8245], ["O", 0.3837, 0.6162, 0.7601], ["O", 0.3403, 0.9069, 0.914], ["Ta", 0.6413, 0.4578, 0.8829], ["O", 0.7004, 0.4094, 0.8017], ["O", 0.2509, 0.9714, 0.7477], ["Ta", 0.052, 0.9446, 0.8362], ["O", 0.8709, 0.0315, 0.7727], ["Ta", 0.8413, 0.5651, 0.8251], ["Ta", 0.0153, 0.6691, 0.6881], ["O", 0.3351, 0.1573, 0.96], ["Pr", 0.7627, 0.2198, 0.6959], ["O", 0.5844, 0.2793, 0.9041], ["Pr", 0.2443, 0.5234, 0.7053], ["Ta", 0.0042, 0.1961, 0.9383], ["O", 0.7575, 0.2404, 0.7723], ["O", 0.5297, 0.9925, 0.6647], ["Ta", 0.5337, 0.8505, 0.6863], ["O", 0.8539, 0.1541, 0.6632], ["O", 0.0945, 0.3898, 0.9042], ["Ta", 0.5539, 0.6277, 0.7502], ["O", 0.7526, 0.4223, 0.7309], ["O", 0.0485, 0.6443, 0.9047], ["O", 0.9082, 0.1325, 0.8999], ["O", 0.9721, 0.5189, 0.9625], ["O", 0.1584, 0.3266, 0.6666], ["O", 0.0013, 0.0736, 0.8529], ["O", 0.5475, 0.4537, 0.752], ["Ta", 0.8245, 0.838, 0.7867], ["O", 0.9702, 0.7571, 0.7198], ["Ta", 0.6707, 0.2121, 0.9312], ["Ta", 0.4197, 0.9617, 0.7487], ["O", 0.4492, 0.2141, 0.785], ["Ta", 0.9578, 0.6466, 0.9404], ["Ta", 0.6436, 0.3298, 0.763], ["O", 0.306, 0.8201, 0.7811], ["Ta", 0.4719, 0.8667, 0.9321], ["O", 0.4335, 0.0485, 0.84], ["O", 0.8416, 0.1812, 0.9579], ["O", 0.5339, 0.5307, 0.9602], ["O", 0.6575, 0.3134, 0.6652], ["O", 0.026, 0.018, 0.6627], ["O", 0.8349, 0.6684, 0.7873], ["Pr", 0.8492, 0.8704, 0.6977], ["O", 0.5564, 0.9425, 0.772], ["O", 0.2863, 0.6088, 0.8118], ["O", 0.0314, 0.9281, 0.7883], ["O", 0.0055, 0.7482, 0.8322], ["Pr", 0.2143, 0.0303, 0.9251], ["O", 0.3503, 0.733, 0.9597], ["O", 0.1037, 0.618, 0.7203], ["Ta", 0.9096, 0.2153, 0.7676], ["O", 0.5414, 0.0364, 0.9596], ["O", 0.7666, 0.8116, 0.9053], ["O", 0.52, 0.6565, 0.7108]]}, "structure_after_r2scan": {"lattice_angstrom": [[9.567, 5.524, 0.0], [-9.567, 5.524, 0.0], [0.0, 0.0, 44.932]], "sites_fractional": [["Ga", 0.9983, 0.496, 0.625], ["Ga", 0.1689, 0.8309, 0.6249], ["Ga", 0.0028, 0.9998, 0.6222], ["Ga", 0.1672, 0.3351, 0.6244], ["Ga", 0.3376, 0.6669, 0.6254], ["Ga", 0.3356, 0.1674, 0.625], ["Ga", 0.5008, 0.4988, 0.6244], ["Ga", 0.6702, 0.8298, 0.6214], ["Ga", 0.5076, 0.0006, 0.6243], ["Ga", 0.6677, 0.3295, 0.6249], ["Ga", 0.8359, 0.6641, 0.6255], ["Ga", 0.8383, 0.1632, 0.6238], ["N", 0.1688, 0.6642, 0.6111], ["N", 0.3369, 0.9996, 0.6121], ["N", 0.1708, 0.1696, 0.6101], ["N", 0.3335, 0.5001, 0.6104], ["N", 0.502, 0.832, 0.6097], ["N", 0.5009, 0.3302, 0.6103], ["N", 0.6704, 0.6625, 0.6098], ["N", 0.8361, 0.9963, 0.6086], ["N", 0.6709, 0.1654, 0.6098], ["N", 0.8334, 0.4977, 0.6105], ["N", 0.0033, 0.8317, 0.6103], ["N", 0.0031, 0.3345, 0.6099], ["Ga", 0.167, 0.6659, 0.5673], ["Ga", 0.3339, 0.0001, 0.5674], ["Ga", 0.1678, 0.1679, 0.5666], ["Ga", 0.3332, 0.5002, 0.567], ["Ga", 0.4996, 0.833, 0.5665], ["Ga", 0.5003, 0.3329, 0.567], ["Ga", 0.6675, 0.6655, 0.5666], ["Ga", 0.8337, 1.0, 0.5659], ["Ga", 0.6673, 0.1669, 0.5668], ["Ga", 0.8331, 0.4997, 0.5671], ["Ga", 1.0, 0.8324, 0.5668], ["Ga", 0.0007, 0.334, 0.5667], ["N", 0.0, 0.5, 0.5524], ["N", 0.1667, 0.8333, 0.5524], ["N", 0.0, 0.0, 0.5524], ["N", 0.1667, 0.3333, 0.5524], ["N", 0.3333, 0.6667, 0.5524], ["N", 0.3333, 0.1667, 0.5524], ["N", 0.5, 0.5, 0.5524], ["N", 0.6667, 0.8333, 0.5524], ["N", 0.5, 0.0, 0.5524], ["N", 0.6667, 0.3333, 0.5524], ["N", 0.8333, 0.6667, 0.5524], ["N", 0.8333, 0.1667, 0.5524], ["Ga", 0.0, 0.5, 0.5088], ["Ga", 0.1667, 0.8333, 0.5088], ["Ga", 0.0, 0.0, 0.5088], ["Ga", 0.1667, 0.3333, 0.5088], ["Ga", 0.3333, 0.6667, 0.5088], ["Ga", 0.3333, 0.1667, 0.5088], ["Ga", 0.5, 0.5, 0.5088], ["Ga", 0.6667, 0.8333, 0.5088], ["Ga", 0.5, 0.0, 0.5088], ["Ga", 0.6667, 0.3333, 0.5088], ["Ga", 0.8333, 0.6667, 0.5088], ["Ga", 0.8333, 0.1667, 0.5088], ["N", 0.1667, 0.6667, 0.4946], ["N", 0.3333, 1.0, 0.4946], ["N", 0.1667, 0.1667, 0.4946], ["N", 0.3333, 0.5, 0.4946], ["N", 0.5, 0.8333, 0.4946], ["N", 0.5, 0.3333, 0.4946], ["N", 0.6667, 0.6667, 0.4946], ["N", 0.8333, 1.0, 0.4946], ["N", 0.6667, 0.1667, 0.4946], ["N", 0.8333, 0.5, 0.4946], ["N", 0.0, 0.8333, 0.4946], ["N", 1.0, 0.3333, 0.4946], ["Ga", 0.1667, 0.6667, 0.451], ["Ga", 0.3333, 1.0, 0.451], ["Ga", 0.1667, 0.1667, 0.451], ["Ga", 0.3333, 0.5, 0.451], ["Ga", 0.5, 0.8333, 0.451], ["Ga", 0.5, 0.3333, 0.451], ["Ga", 0.6667, 0.6667, 0.451], ["Ga", 0.8333, 1.0, 0.451], ["Ga", 0.6667, 0.1667, 0.451], ["Ga", 0.8333, 0.5, 0.451], ["Ga", 0.0, 0.8333, 0.451], ["Ga", 1.0, 0.3333, 0.451], ["N", 0.0, 0.5, 0.4368], ["N", 0.1667, 0.8333, 0.4368], ["N", 0.0, 0.0, 0.4368], ["N", 0.1667, 0.3333, 0.4368], ["N", 0.3333, 0.6667, 0.4368], ["N", 0.3333, 0.1667, 0.4368], ["N", 0.5, 0.5, 0.4368], ["N", 0.6667, 0.8333, 0.4368], ["N", 0.5, 0.0, 0.4368], ["N", 0.6667, 0.3333, 0.4368], ["N", 0.8333, 0.6667, 0.4368], ["N", 0.8333, 0.1667, 0.4368], ["Ga", 0.0, 0.5, 0.3932], ["Ga", 0.1667, 0.8333, 0.3932], ["Ga", 0.0, 0.0, 0.3932], ["Ga", 0.1667, 0.3333, 0.3932], ["Ga", 0.3333, 0.6667, 0.3932], ["Ga", 0.3333, 0.1667, 0.3932], ["Ga", 0.5, 0.5, 0.3932], ["Ga", 0.6667, 0.8333, 0.3932], ["Ga", 0.5, 0.0, 0.3932], ["Ga", 0.6667, 0.3333, 0.3932], ["Ga", 0.8333, 0.6667, 0.3932], ["Ga", 0.8333, 0.1667, 0.3932], ["N", 0.1667, 0.6667, 0.379], ["N", 0.3333, 1.0, 0.379], ["N", 0.1667, 0.1667, 0.379], ["N", 0.3333, 0.5, 0.379], ["N", 0.5, 0.8333, 0.379], ["N", 0.5, 0.3333, 0.379], ["N", 0.6667, 0.6667, 0.379], ["N", 0.8333, 1.0, 0.379], ["N", 0.6667, 0.1667, 0.379], ["N", 0.8333, 0.5, 0.379], ["N", 0.0, 0.8333, 0.379], ["N", 1.0, 0.3333, 0.379], ["H", 0.3333, 1.0, 0.3563], ["H", 0.1667, 0.1667, 0.3563], ["H", 0.3333, 0.5, 0.3563], ["H", 0.5, 0.8333, 0.3563], ["H", 0.6667, 0.6667, 0.3563], ["H", 0.6667, 0.1667, 0.3563], ["H", 0.8333, 0.5, 0.3563], ["H", 0.0, 0.8333, 0.3563], ["H", 1.0, 0.3333, 0.3563], ["Ga", 0.995, 0.4994, 0.0032], ["Ga", 0.1611, 0.8322, 0.999], ["Ga", 0.0005, 0.0052, 0.9987], ["Ga", 0.1655, 0.3362, 0.0004], ["Ga", 0.3331, 0.6727, 0.9988], ["Ga", 0.3341, 0.1677, 0.9989], ["Ga", 0.4984, 0.5005, 0.0], ["Ga", 0.6589, 0.83, 0.997], ["Ga", 0.5016, 0.0046, 0.0004], ["Ga", 0.6642, 0.3339, 0.002], ["Ga", 0.8275, 0.6711, 0.0034], ["Ga", 0.8299, 0.1673, 0.9999], ["N", 0.1643, 0.6683, 0.0139], ["N", 0.3298, 0.9962, 0.0135], ["N", 0.1667, 0.1691, 0.0139], ["N", 0.3318, 0.5044, 0.0132], ["N", 0.5003, 0.8366, 0.0141], ["N", 0.4975, 0.3341, 0.0147], ["N", 0.6619, 0.6701, 0.0152], ["N", 0.8294, 0.9978, 0.0122], ["N", 0.6672, 0.1679, 0.0156], ["N", 0.8294, 0.5039, 0.0157], ["N", 0.9993, 0.839, 0.014], ["N", 0.9963, 0.3332, 0.0148], ["Ga", 0.1675, 0.6679, 0.0576], ["Ga", 0.333, 0.9994, 0.0572], ["Ga", 0.1669, 0.1667, 0.0573], ["Ga", 0.3333, 0.501, 0.0572], ["Ga", 0.5009, 0.834, 0.0572], ["Ga", 0.4992, 0.3333, 0.0577], ["Ga", 0.6654, 0.6676, 0.058], ["Ga", 0.8322, 0.9988, 0.0566], ["Ga", 0.6669, 0.1663, 0.0583], ["Ga", 0.8323, 0.5002, 0.0586], ["Ga", 0.0009, 0.8351, 0.0577], ["Ga", 0.9993, 0.3326, 0.0581], ["N", 0.0, 0.5, 0.072], ["N", 0.1667, 0.8333, 0.072], ["N", 0.0, 0.0, 0.072], ["N", 0.1667, 0.3333, 0.072], ["N", 0.3333, 0.6667, 0.072], ["N", 0.3333, 0.1667, 0.072], ["N", 0.5, 0.5, 0.072], ["N", 0.6667, 0.8333, 0.072], ["N", 0.5, 0.0, 0.072], ["N", 0.6667, 0.3333, 0.072], ["N", 0.8333, 0.6667, 0.072], ["N", 0.8333, 0.1667, 0.072], ["Ga", 0.0, 0.5, 0.1156], ["Ga", 0.1667, 0.8333, 0.1156], ["Ga", 0.0, 0.0, 0.1156], ["Ga", 0.1667, 0.3333, 0.1156], ["Ga", 0.3333, 0.6667, 0.1156], ["Ga", 0.3333, 0.1667, 0.1156], ["Ga", 0.5, 0.5, 0.1156], ["Ga", 0.6667, 0.8333, 0.1156], ["Ga", 0.5, 0.0, 0.1156], ["Ga", 0.6667, 0.3333, 0.1156], ["Ga", 0.8333, 0.6667, 0.1156], ["Ga", 0.8333, 0.1667, 0.1156], ["N", 0.1667, 0.6667, 0.1299], ["N", 0.3333, 1.0, 0.1299], ["N", 0.1667, 0.1667, 0.1299], ["N", 0.3333, 0.5, 0.1299], ["N", 0.5, 0.8333, 0.1299], ["N", 0.5, 0.3333, 0.1299], ["N", 0.6667, 0.6667, 0.1299], ["N", 0.8333, 1.0, 0.1299], ["N", 0.6667, 0.1667, 0.1299], ["N", 0.8333, 0.5, 0.1299], ["N", 0.0, 0.8333, 0.1299], ["N", 1.0, 0.3333, 0.1299], ["Ga", 0.1667, 0.6667, 0.1734], ["Ga", 0.3333, 1.0, 0.1734], ["Ga", 0.1667, 0.1667, 0.1734], ["Ga", 0.3333, 0.5, 0.1734], ["Ga", 0.5, 0.8333, 0.1734], ["Ga", 0.5, 0.3333, 0.1734], ["Ga", 0.6667, 0.6667, 0.1734], ["Ga", 0.8333, 1.0, 0.1734], ["Ga", 0.6667, 0.1667, 0.1734], ["Ga", 0.8333, 0.5, 0.1734], ["Ga", 0.0, 0.8333, 0.1734], ["Ga", 1.0, 0.3333, 0.1734], ["N", 0.0, 0.5, 0.1877], ["N", 0.1667, 0.8333, 0.1877], ["N", 0.0, 0.0, 0.1877], ["N", 0.1667, 0.3333, 0.1877], ["N", 0.3333, 0.6667, 0.1877], ["N", 0.3333, 0.1667, 0.1877], ["N", 0.5, 0.5, 0.1877], ["N", 0.6667, 0.8333, 0.1877], ["N", 0.5, 0.0, 0.1877], ["N", 0.6667, 0.3333, 0.1877], ["N", 0.8333, 0.6667, 0.1877], ["N", 0.8333, 0.1667, 0.1877], ["Ga", 0.0, 0.5, 0.2312], ["Ga", 0.1667, 0.8333, 0.2312], ["Ga", 0.0, 0.0, 0.2312], ["Ga", 0.1667, 0.3333, 0.2312], ["Ga", 0.3333, 0.6667, 0.2312], ["Ga", 0.3333, 0.1667, 0.2312], ["Ga", 0.5, 0.5, 0.2312], ["Ga", 0.6667, 0.8333, 0.2312], ["Ga", 0.5, 0.0, 0.2312], ["Ga", 0.6667, 0.3333, 0.2312], ["Ga", 0.8333, 0.6667, 0.2312], ["Ga", 0.8333, 0.1667, 0.2312], ["N", 0.1667, 0.6667, 0.2455], ["N", 0.3333, 1.0, 0.2455], ["N", 0.1667, 0.1667, 0.2455], ["N", 0.3333, 0.5, 0.2455], ["N", 0.5, 0.8333, 0.2455], ["N", 0.5, 0.3333, 0.2455], ["N", 0.6667, 0.6667, 0.2455], ["N", 0.8333, 1.0, 0.2455], ["N", 0.6667, 0.1667, 0.2455], ["N", 0.8333, 0.5, 0.2455], ["N", 0.0, 0.8333, 0.2455], ["N", 1.0, 0.3333, 0.2455], ["H", 0.3333, 1.0, 0.2682], ["H", 0.1667, 0.1667, 0.2682], ["H", 0.3333, 0.5, 0.2682], ["H", 0.5, 0.8333, 0.2682], ["H", 0.6667, 0.6667, 0.2682], ["H", 0.6667, 0.1667, 0.2682], ["H", 0.8333, 0.5, 0.2682], ["H", 0.0, 0.8333, 0.2682], ["H", 1.0, 0.3333, 0.2682], ["O", 0.8374, 0.8562, 0.8286], ["Ta", 0.4499, 0.7641, 0.7952], ["Ta", 0.6636, 0.6517, 0.9336], ["O", 0.7759, 0.556, 0.9157], ["Pr", 0.5262, 0.3683, 0.6955], ["Pr", 0.2053, 0.1204, 0.7615], ["O", 0.0117, 0.0355, 0.9562], ["Pr", 0.0647, 0.7078, 0.7628], ["O", 0.1044, 0.8075, 0.9569], ["O", 0.9638, 0.3102, 0.8532], ["O", 0.638, 0.0277, 0.9103], ["Ta", 0.1651, 0.1741, 0.6862], ["O", 0.17, 0.1923, 0.906], ["O", 0.7021, 0.5689, 0.8488], ["O", 0.0611, 0.3129, 0.7897], ["O", 0.3193, 0.172, 0.6678], ["O", 0.7538, 0.7644, 0.7461], ["O", 0.6103, 0.7235, 0.7907], ["O", 0.5062, 0.8277, 0.8334], ["O", 0.4892, 0.4897, 0.664], ["Ta", 0.9796, 0.4463, 0.8858], ["O", 0.8241, 0.6874, 0.9615], ["O", 0.2095, 0.3622, 0.8433], ["O", 0.4014, 0.8304, 0.7184], ["O", 0.5444, 0.1445, 0.7331], ["O", 0.2874, 0.2995, 0.7182], ["O", 0.8626, 0.6743, 0.6669], ["O", 0.4786, 0.7686, 0.896], ["O", 0.1357, 0.5731, 0.858], ["Pr", 0.714, 0.9169, 0.874], ["O", 0.3636, 0.6831, 0.6669], ["O", 0.0597, 0.0569, 0.7193], ["Pr", 0.3189, 0.8114, 0.8656], ["O", 0.9713, 0.4997, 0.8069], ["O", 0.6292, 0.7998, 0.9552], ["O", 0.1597, 0.8081, 0.6663], ["O", 0.6896, 0.9624, 0.7118], ["O", 0.1756, 0.9341, 0.8672], ["Ta", 0.0916, 0.2389, 0.8739], ["O", 0.6695, 0.8188, 0.6625], ["Ta", 0.4489, 0.1918, 0.8237], ["O", 0.1384, 0.329, 0.9601], ["O", 0.8465, 0.3317, 0.9145], ["O", 0.9864, 0.498, 0.6665], ["O", 0.8211, 0.4423, 0.8633], ["O", 0.2453, 0.0975, 0.818], ["O", 0.6777, 0.3117, 0.9626], ["O", 0.4825, 0.3137, 0.8555], ["O", 0.5444, 0.5216, 0.9015], ["O", 0.9564, 0.2594, 0.7301], ["Ta", 0.1132, 0.4512, 0.8239], ["O", 0.389, 0.6095, 0.7605], ["O", 0.3438, 0.8982, 0.9137], ["Ta", 0.6341, 0.4399, 0.8827], ["O", 0.6542, 0.364, 0.8058], ["O", 0.2437, 0.9498, 0.7442], ["Ta", 0.0705, 0.9376, 0.8357], ["O", 0.8757, 0.0184, 0.7746], ["Ta", 0.8354, 0.5515, 0.825], ["Ta", 0.0208, 0.6644, 0.6878], ["O", 0.3395, 0.1464, 0.9597], ["Pr", 0.758, 0.2116, 0.6958], ["O", 0.5844, 0.2626, 0.9043], ["Pr", 0.2611, 0.5245, 0.7055], ["Ta", 0.004, 0.1843, 0.9374], ["O", 0.7539, 0.2297, 0.7747], ["O", 0.5381, 0.9909, 0.6653], ["Ta", 0.5424, 0.8475, 0.6866], ["O", 0.8624, 0.1576, 0.6628], ["O", 0.0952, 0.3778, 0.9033], ["Ta", 0.5605, 0.619, 0.7507], ["O", 0.7479, 0.4051, 0.731], ["O", 0.0437, 0.6295, 0.9046], ["O", 0.9122, 0.1185, 0.8979], ["O", 0.9723, 0.5125, 0.9626], ["O", 0.1641, 0.3293, 0.6675], ["O", 0.0246, 0.0671, 0.8517], ["O", 0.5483, 0.4416, 0.7519], ["Ta", 0.828, 0.8274, 0.7879], ["O", 0.9677, 0.7423, 0.7202], ["Ta", 0.6717, 0.1989, 0.9314], ["Ta", 0.4178, 0.9532, 0.7479], ["O", 0.4401, 0.1764, 0.7788], ["Ta", 0.9561, 0.6375, 0.9401], ["Ta", 0.6368, 0.3082, 0.7628], ["O", 0.3053, 0.815, 0.7808], ["Ta", 0.4735, 0.855, 0.9321], ["O", 0.4612, 0.0512, 0.8393], ["O", 0.8425, 0.1678, 0.9578], ["O", 0.5307, 0.5207, 0.9605], ["O", 0.6547, 0.3084, 0.6654], ["O", 0.0253, 0.0156, 0.6631], ["O", 0.8267, 0.6444, 0.788], ["Pr", 0.8537, 0.861, 0.6985], ["O", 0.5544, 0.9358, 0.7725], ["O", 0.2748, 0.6042, 0.8101], ["O", 0.0344, 0.9057, 0.7885], ["O", 0.9928, 0.7302, 0.8344], ["Pr", 0.2164, 0.0175, 0.9243], ["O", 0.3476, 0.7224, 0.9594], ["O", 0.1105, 0.6108, 0.7196], ["Ta", 0.9021, 0.1984, 0.7675], ["O", 0.5418, 0.024, 0.9597], ["O", 0.7633, 0.7969, 0.9055], ["O", 0.5268, 0.6535, 0.7116]]}, "definitions": "The barrier for holes is the channel's valence edge less the insulator's, and that for electrons is the insulator's conduction edge less the channel's. By our own rule, the glass's valence edge passes over one filled level for every 20 anions, which in oxides usually puts it 0.2 to 0.7 eV under the highest, and with nitrogen can put it further. Its conduction edge passes over up to as many empty levels that are spread over fewer than ten atoms.", "run_times": ["r²SCAN and HSE06 on the channel's crystal in our DFT code (4 atoms): 11 s on 16 vCPUs (Intel Xeon).", "melt, quench and vibrations of the glass with PET-MAD, 6 runs (96 atoms): 1,158 to 1,336 s each on 4 vCPUs (Intel Xeon).", "r²SCAN relaxation of the glass in our DFT code, 6 runs (96 atoms): 269 to 815 s each on 16 vCPUs (Intel Xeon).", "levels of the glass in our DFT code, once with HSE06 and twice with dielectric-dependent PBE0, 6 runs (96 atoms): 263 to 403 s each on 16 vCPUs (Intel Xeon).", "melt and quench of the insulator on the channel with PET-MAD, 10 runs (273 atoms): 866 to 1,313 s each on 16 vCPUs (AMD EPYC, Intel Xeon).", "r²SCAN relaxation of the stack in our DFT code, 10 runs (363 atoms): 395 to 1,153 s each on 16 vCPUs (Intel Xeon)."]}